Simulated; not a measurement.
{"formula": "MnNi5Ge", "space_group": "P4/mmm", "property": "magnetic ground state among collinear orders", "method": {"name": "r²SCAN", "program": "dft", "known_error": "On metals of V to Ni other than oxides and halides in our tests, it told rightly whether a magnet has a net moment or is an antiferromagnet in 82 of 96, made strong magnets' net moments 14% too large on average, and gave moments to 13 of 22 that have no magnetic order. Its competing phases and elements may have used any of our builds. Put on one zero, their energies agreed within 0.13 meV per atom in nine of ten, but about one magnetic run in fifty ended in another state."}, "notes": ["The moments are spins alone, and a site's is that within a sphere whose radius is about 0.4 of its atom's shortest bond.", "A label such as Ni1 counts that element's sites, in the structure's order.", "Moments that are too large can reverse the polarisation's sign, as they do in iron.", "In our tests r²SCAN made most magnetic metals' net moments too large, a few by over half. A weak moment can be several times too large, and even a large one may not be real."], "caution": "Some of these results are doubtful; see the notes after them.", "structure": {"cell": {"a": 3.576, "c": 6.576}, "sites": [["Mn", "1a", 0, 0, 0], ["Ni", "1c", 0.5, 0.5, 0], ["Ni", "4i", 0, 0.5, 0.2685], ["Ge", "1d", 0.5, 0.5, 0.5]], "relaxed_in": "r²SCAN", "starting_structure": "a calculated one from the Alexandria database"}, "values": {"magnetic_order": "ferromagnetic", "kind_of_order_is_decided_in_this_method": true, "net_moment_μB_per_formula_unit": 5.13, "magnetisation_T": 0.71, "site_moments_μB": {"Mn": 3.58, "Ni1": 0.61, "Ni2": 0.31, "Ge": -0.05}, "spin_polarisation_at_fermi_level_percent": -35, "list_of_orders": [{"order": "parallel spins", "energy_meV_per_magnetic_atom": 0}, {"order": "spins opposed in none of the Mn–Mn pairs at 3.58 Å and half at 6.58 Å", "energy_meV_per_magnetic_atom": 9.4}, {"order": "spins opposed in none of the Mn–Mn pairs at 3.58 Å and all at 6.58 Å", "energy_meV_per_magnetic_atom": 21}, {"order": "spins opposed in half of the Mn–Mn pairs at 3.58 Å and all at 6.58 Å", "energy_meV_per_magnetic_atom": 101}, {"order": "spins opposed in all of the Mn–Mn pairs at 3.58 Å and none at 6.58 Å", "energy_meV_per_magnetic_atom": 112}]}, "ground_state": {"method": "r²SCAN", "program": "dft", "energy_above_hull_meV_per_atom": 115}, "notes_on_the_results": {"notes": ["By their coarse meshes of k-points, the list's energies can be several meV off.", "The polarisation is averaged over about 0.1 eV, and is negative since it favours the minority spin.", "This is the lowest state found from eight collinear starts. The list's distances and energies, per magnetic atom, are from rougher runs with fewer k-points, on the structure relaxed from parallel spins. With the two compared states relaxed and with the full k-points, the best other state of short period (spins opposed in none of the pairs at 3.58 Å and all at 6.58 Å) lies 15.2 meV per magnetic atom higher. An order that turns over less often, as with two layers up and two down, or unevenly, as with one spin in four, lies closer to parallel spins, at +5.4 meV per magnetic atom with the full k-points, but isn't counted as the best other state. The list leaves out further states, from +105 up. The atoms that count as magnetic here are all of the Mn and 1/5 of the Ni.", "The best other state, which lay at +21 meV per magnetic atom in the rougher runs, has relaxed into a structure that differs from the ground state's by a strain of up to 1.6%. A start with parallel spins that is relaxed from there reaches no clearly lower form."]}}